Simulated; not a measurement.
{"material": "amorphous Bi₅₃Ti₂₉La₁₈ oxide", "family": "optical oxide films and glasses", "design": {"base": "Bi", "second": "La", "second_percent": 18, "third": "Ti", "third_percent": 29, "fourth": null, "fourth_percent": 0}, "nominal_atomic_percent": {"Bi": 20.04, "La": 6.81, "O": 62.19, "Ti": 10.96}, "method": "One cell of this glass, which learned potentials quenched from the melt and DFT then relaxed. One cell's values scatter about the glass's. Springs kept the hot anions from pairing. So fast a quench leaves more disorder than a real glass has, and the composition may really crystallise or unmix. VASP then calculated the cells in r²SCAN+rVV10 at one k-point, without spin. A cell counts as relaxed if no force is over 0.15 eV/Å. A learned potential proposes how the ions follow a strain or a field, and directions in which it slides are pinned. That can leave one cell's modulus a fifth too high. The moduli are Voigt's averages, an upper bound. Neighbours are counted within 1.32 times the cation's usual distance to its three nearest anions, and their means are over the cations. The mean bond length averages each kind of bond's median. The formation energy is from the elements' crystals and molecules, whose runs had their own cutoff and k-meshes, with no correction. ε∞ and the Born charges are plain r²SCAN's. ε∞ and the Born charges are from our DFT code, by perturbation theory on a 3×3×3 mesh, and the ions' part of κ from its r²SCAN+rVV10 forces at one k-point. For the charges and the ions' part, our DFT code first relaxed each cell's atoms and volume again, in r²SCAN+rVV10. ε∞, the other values and any relaxed structure shown are of the cells as VASP had relaxed them. The spectrum is VASP's r²SCAN+U, with a U of 3 eV on La's 4f shell, in Dudarev's form. It is of independent electrons on a 2×2×2 mesh, with the empty bands raised by HSE06's shift from r²SCAN+U's levels. Tauc's line is fitted where α is 30,000 to 200,000 per cm, and no gap is given where it ends well below the cells' lowest transitions. The index is at 633 nm, from our DFT code's ε∞, with that spectrum's dispersion.", "check_against_measurements": {"summary": "Against measurements on dense films and bulk glasses of oxides and oxynitrides, this method's mean error, and its root-mean-square error in a change, were: density 1% low and 5% (45 cases); Young's modulus 18% low and 21% (29 cases); index 1% high and 3% (34 cases); dielectric constant κ 3% low and 37% (76 cases); Tauc gap 13% low and 23% (31 cases, and 1 with no value). Over amorphous materials of all sorts, they were 1% high and 2% for 50 bond lengths, and 1% high and 13% for 53 coordination numbers. No formation energy or thermal conductivity was compared. Those cases had ε∞, the Born charges and the forces from VASP, so the index and κ with our DFT code's haven't been compared with measurements. Those cases had no U on La, so the Tauc gap and the index with it haven't been compared with measurements.", "properties": {"density": {"bar": "met", "least_change_taken_as_resolved": "12%"}, "Young's modulus": {"bar": "missed, with an error in a change of 21% (23% among films), against a bar of 11% and 64% for predicting no change", "least_change_taken_as_resolved": "26%"}, "refractive index": {"bar": "missed, with an error in a change of 4.1% among films, against a bar of 3.5% and 19% for predicting no change", "least_change_taken_as_resolved": "7%"}, "dielectric constant κ": {"bar": "missed, with an error in a change of 37% (45% among films), against a bar of 15% and 90% for predicting no change", "least_change_taken_as_resolved": "57%"}, "Tauc gap": {"bar": "missed, with an error in a change of 23%, against a bar of 9% and 39% for predicting no change", "least_change_taken_as_resolved": "26%"}, "mean bond length": {"bar": "missed, with an error in a change of 2.7% among films, against a bar of 2% and 22% for predicting no change", "least_change_taken_as_resolved": "4%"}, "mean coordination number": {"bar": "missed, with an error in a change of 13% (15% among films), against a bar of 10% and 69% for predicting no change", "least_change_taken_as_resolved": "17%"}}}, "atoms_in_the_cell": {"Bi": 21, "La": 7, "O": 64, "Ti": 11}, "density_g_per_cm3": 7.104, "youngs_modulus_gpa": 64.207, "mean_coordination": 5.564, "mean_bond_length_angstrom": 2.235, "formation_energy_ev_per_atom": -2.384, "static_dielectric_constant": 26.108, "refractive_index": 2.34, "tauc_gap_ev": 3.643, "bulk_modulus_gpa": 65.261, "shear_modulus_gpa": 24.029, "electronic_dielectric_constant": 5.135, "hse06_gap_between_levels_at_gamma_ev": 3.527, "failures": [], "structure_from_the_learned_potential": {"cubic_cell_side_angstrom": 11.841, "positions_angstrom": {"Bi": [[1.09, 11.735, 8.205], [1.266, 0.6, 11.495], [6.288, 8.501, 0.117], [3.688, 10.05, 9.761], [6.959, 10.249, 8.549], [7.78, 8.198, 3.251], [2.205, 8.207, 5.616], [7.443, 4.757, 2.107], [2.962, 9.438, 1.677], [6.089, 7.092, 6.924], [8.865, 3.222, 11.077], [3.139, 3.365, 1.382], [5.826, 2.318, 3.668], [9.977, 4.621, 5.022], [11.055, 11.592, 4.565], [4.468, 6.563, 3.19], [9.679, 11.529, 10.069], [9.469, 5.209, 8.354], [0.265, 8.469, 10.18], [1.609, 3.522, 9.23], [4.165, 11.711, 6.206]], "La": [[10.989, 2.358, 2.007], [10.33, 8.56, 7.003], [3.599, 4.387, 6.515], [6.969, 2.576, 7.108], [11.555, 5.965, 1.207], [8.225, 11.665, 1.729], [5.689, 4.814, 10.166]], "O": [[1.999, 5.401, 8.225], [9.985, 8.078, 11.395], [6.14, 7.159, 1.944], [5.42, 3.307, 5.487], [3.669, 8.65, 3.494], [6.087, 0.697, 1.397], [2.317, 1.08, 9.632], [9.258, 1.531, 0.33], [11.306, 1.039, 9.304], [1.363, 8.041, 7.691], [1.796, 2.842, 7.261], [2.024, 4.997, 2.299], [0.101, 4.114, 5.421], [9.259, 3.369, 6.636], [6.422, 10.18, 6.367], [8.177, 8.514, 8.127], [3.167, 10.619, 7.725], [3.928, 7.01, 7.06], [3.456, 7.538, 0.892], [5.448, 4.293, 2.616], [11.372, 1.386, 6.425], [10.855, 9.855, 2.863], [1.249, 10.514, 10.016], [7.604, 6.64, 10.353], [0.399, 8.781, 0.62], [5.362, 8.97, 8.911], [5.248, 11.81, 10.278], [8.842, 1.35, 8.249], [7.115, 3.955, 0.2], [9.994, 7.584, 2.17], [2.531, 8.097, 10.105], [4.364, 2.056, 11.402], [9.724, 0.674, 3.255], [0.338, 6.772, 3.523], [7.799, 2.953, 3.172], [9.338, 10.79, 5.951], [2.322, 6.097, 5.099], [2.997, 0.079, 0.734], [4.916, 1.128, 7.695], [7.828, 9.542, 10.525], [4.062, 6.334, 9.79], [1.199, 6.097, 11.215], [2.374, 3.479, 4.598], [10.04, 4.24, 0.61], [7.493, 10.334, 3.706], [0.421, 1.596, 3.879], [7.886, 9.253, 1.338], [6.317, 2.598, 9.447], [2.264, 0.734, 5.762], [10.208, 10.825, 0.27], [10.25, 7.081, 9.027], [4.836, 10.073, 0.703], [1.261, 2.651, 0.527], [5.923, 6.793, 4.799], [11.4, 4.373, 2.955], [3.744, 4.83, 11.838], [7.008, 0.945, 5.308], [0.186, 8.948, 5.233], [6.118, 5.081, 7.692], [10.953, 3.704, 8.717], [10.614, 9.946, 9.006], [10.108, 6.064, 6.582], [3.849, 3.421, 9.018], [9.572, 7.957, 4.809]], "Ti": [[4.696, 1.803, 9.513], [2.735, 6.993, 8.472], [1.2, 2.249, 5.452], [1.203, 4.982, 3.982], [10.51, 9.159, 1.022], [8.744, 7.935, 9.968], [4.808, 0.337, 0.232], [11.018, 8.191, 3.775], [10.377, 2.123, 7.776], [2.945, 6.461, 11.343], [7.635, 11.076, 5.352]]}}, "structure_relaxed_by_dft": {"cubic_cell_side_angstrom": 11.734, "positions_angstrom": {"Bi": [[1.291, 0.284, 7.782], [1.286, 0.601, 11.266], [6.184, 8.445, 0.075], [3.623, 10.031, 9.542], [6.962, 10.204, 8.541], [7.648, 8.137, 3.266], [2.266, 8.25, 5.382], [7.523, 4.828, 1.981], [2.701, 9.408, 1.545], [5.976, 7.199, 6.894], [8.714, 3.151, 10.892], [3.145, 3.274, 1.304], [5.875, 2.387, 3.593], [9.982, 4.676, 4.892], [10.921, 11.389, 4.488], [4.389, 6.383, 3.034], [9.711, 11.469, 10.017], [9.406, 5.174, 8.23], [0.307, 8.502, 10.057], [1.542, 3.594, 9.21], [4.31, 11.577, 6.024]], "La": [[10.926, 2.295, 1.889], [10.362, 8.453, 6.985], [3.713, 4.456, 6.473], [6.967, 2.583, 7.058], [11.427, 5.884, 1.187], [8.194, 11.499, 1.725], [5.626, 4.786, 10.051]], "O": [[1.846, 5.298, 7.941], [9.888, 7.846, 11.417], [6.12, 7.088, 1.881], [5.42, 3.291, 5.459], [3.252, 8.727, 3.486], [6.073, 0.713, 1.413], [2.544, 1.022, 9.545], [9.22, 1.412, 0.195], [11.303, 1.083, 9.184], [1.076, 8.039, 7.922], [1.474, 2.479, 7.386], [2.056, 5.013, 2.29], [0.166, 3.955, 5.352], [9.265, 3.377, 6.544], [6.32, 10.115, 6.333], [8.149, 8.428, 8.072], [3.211, 10.388, 7.407], [3.763, 7.086, 7.053], [3.415, 7.51, 0.91], [5.47, 4.395, 2.639], [11.242, 1.22, 6.262], [10.165, 9.703, 2.94], [1.344, 10.418, 10.182], [7.494, 6.592, 10.301], [0.267, 8.406, 1.307], [5.405, 8.855, 8.906], [5.278, 11.726, 10.219], [8.844, 1.374, 8.169], [6.984, 3.849, 0.198], [9.667, 7.296, 2.269], [2.609, 8.058, 10.046], [4.343, 2.102, 11.3], [9.636, 0.744, 3.221], [0.082, 6.484, 3.747], [7.845, 3.078, 3.189], [9.28, 10.655, 5.855], [2.418, 6.115, 4.907], [2.96, 0.212, 0.828], [4.967, 1.025, 7.634], [7.834, 9.49, 10.492], [3.827, 6.105, 9.592], [1.211, 5.961, 11.055], [2.466, 3.447, 4.604], [9.813, 4.198, 0.626], [7.261, 10.325, 3.665], [0.561, 1.528, 3.723], [7.839, 9.146, 1.325], [6.297, 2.616, 9.347], [2.295, 0.723, 5.731], [10.313, 10.628, 0.267], [10.192, 6.997, 9.032], [4.714, 10.033, 0.652], [1.261, 2.798, 0.427], [5.671, 6.792, 4.778], [11.355, 4.208, 2.893], [3.844, 4.87, 0.077], [6.976, 0.967, 5.264], [0.18, 8.905, 5.026], [5.989, 5.14, 7.592], [10.861, 3.696, 8.738], [10.547, 9.785, 8.99], [10.299, 6.001, 6.561], [3.811, 3.382, 8.81], [9.406, 7.79, 4.89]], "Ti": [[4.64, 1.778, 9.431], [2.537, 6.92, 8.395], [1.189, 2.231, 5.251], [1.265, 4.926, 3.945], [10.277, 8.969, 1.116], [8.695, 7.845, 9.929], [4.779, 0.312, 0.273], [10.756, 8.007, 3.764], [10.362, 2.123, 7.66], [2.921, 6.403, 11.24], [7.564, 10.988, 5.301]]}}, "run_times": ["r²SCAN response to a field in our DFT code, 8 runs (98 to 103 atoms): 34 to 49 s each on one H100.", "r²SCAN+rVV10 relaxation in our DFT code, 4 runs (98 to 103 atoms): 140 to 344 s each on 8 vCPUs (AMD EPYC, Intel Xeon).", "r²SCAN+rVV10 force constants in our DFT code, along moves proposed by the learned potential PET-MAD-S 1.6, 4 runs (98 to 103 atoms): 200 to 733 s each on 8 vCPUs (AMD EPYC, Intel Xeon)."]}